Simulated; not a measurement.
{"formula": "TaPtTe2", "space_group": "P2_1/c", "property": "electric field gradients and quadrupole couplings", "method": {"name": "r²SCAN+rVV10", "program": "dft", "known_error": "These runs use's own PAW data, which differ from the ground state's."}, "notes": ["The gradients are for atoms at rest. Vzz is the tensor's principal value of largest size. A coupling is the size of eQVzz/h, for the isotope's tabulated quadrupole moment Q (Stone, IAEA, INDC(NDS)-0833, 2021). A site's number counts its element's sites in the structure's order.", "Spin–orbit coupling is left out, which can move the gradients at and beside Pt, Ta and Te. In our tests it moved some heavy elements' by next to nothing, and Bi's in Bi₂Se₃ by over half.", "We haven't compared a gradient at Pt with measurement, so the known error doesn't cover it."], "caution": "Some of these results are doubtful; see the notes after them.", "structure": {"cell": {"a": 8.473, "b": 6.379, "c": 8.071, "beta": 116.1}, "sites": [["Pt", "4e", 0.1226, 0.1453, 0.0554], ["Ta", "4e", 0.0244, 0.5219, 0.8184], ["Te", "4e", 0.2323, 0.7292, 0.1492], ["Te", "4e", 0.3264, 0.2329, 0.4069]], "relaxed_in": "r²SCAN+rVV10", "starting_structure": "a guess, made by putting other elements into a known structure and scaling its cell"}, "values": {"sites": {"Pt": {"Vzz_1e21_V_per_m2": 22.5, "asymmetry": 0.36, "Vzz_axis": "at 73° to its shortest bond (to Te)"}, "Ta": {"Vzz_1e21_V_per_m2": -20.2, "asymmetry": 0.8, "isotope": "181Ta", "quadrupole_coupling_size_MHz": 1547, "highest_NQR_line_MHz": 309}, "Te1": {"Vzz_1e21_V_per_m2": 35.0, "asymmetry": 0.05}, "Te2": {"Vzz_1e21_V_per_m2": -24.1, "asymmetry": 0.77}}}, "ground_state": {"method": "r²SCAN+rVV10", "program": "dft", "energy_above_hull_meV_per_atom": 126, "magnetic_order": "none"}, "notes_on_the_results": {"notes": ["By Löwdin's projections in the DFT code, Pt's d orbitals hold 8.98 electrons, and dxy + dx²−y² − (dxz + dyz)/2 − dz² is −0.03, with z along the axis of Vzz. These counts move charge from anions to cations, so they compare only between sites with like neighbours, and to about 0.03 electron. A positive imbalance makes Vzz more positive, but uneven p orbitals, which aren't counted, often outweigh it.", "The gradient at Pt is what is left of large parts that cancel.", "At Ta, Te1 and Te2, a coarser mesh of k-points may change the gradient by up to a quarter, or by 0.04 × 10²¹ V/m² where it is small."]}, "run_times": {"this_property": ["r²SCAN+rVV10 single point with electric field gradients (16 atoms, 480 k-points): 55 s on 16 vCPUs (Intel Xeon).", "r²SCAN+rVV10 single point with electric field gradients on a coarser k-mesh as a check (16 atoms, 240 k-points): 4.2 min on 4 vCPUs (Intel Xeon).", "r²SCAN+rVV10 single point (16 atoms, 240 k-points): 25 s on 16 vCPUs (AMD EPYC).", "Together these used 38 vCPU-minutes."]}}